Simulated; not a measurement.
{"formula": "Rb2GaAlS4", "space_group": "Fddd", "property": "relaxed structure and formation energy", "method": {"name": "r²SCAN+rVV10", "program": "dft"}, "notes": ["A learned potential took the relaxation's first steps, and DFT finished it. No distortion of lower symmetry was looked for, except any that an order of spins or orbitals brings, so the crystal may be unstable against one.", "The hull is built from a list of measured and predicted phases of these elements, in the same method. Most of those were relaxed by a learned potential and then loosely by DFT, which in a few left the potential's cell as it was.", "Our list of phases has no other structure of this formula, so none was compared.", "The gap in r²SCAN+rVV10 is typically 20 to 30% too narrow, by our tests."], "values": {"formation_energy_eV_per_atom": -1.354, "energy_above_hull_meV_per_atom": 47, "cohesive_energy_eV_per_atom": 3.95, "band_gap_eV": 3.51, "gap_is_direct": true, "least_direct_gap_eV": 3.51, "density_g_per_cm3": 2.96, "volume_Å3_per_atom": 27.74, "magnetic_order": "none", "dimensions_of_bonding": 3, "is_polar": false, "nearest_neighbours_Å": {"Al–S": 2.25, "Ga–S": 2.28, "Rb–S": 3.5}, "neighbours": {"Rb": "8 S at 3.50 to 3.59 Å", "Ga": "4 S at 2.28 Å [GaS₄ tetrahedron, angles 100 to 115°]", "Al": "4 S at 2.25 Å [AlS₄ tetrahedron, angles 102 to 114°]", "S": "1 Al at 2.25 Å, 1 Ga at 2.28 Å (Al–S–Ga 79°) and 4 Rb at 3.50 to 3.59 Å"}, "shortest_distances_of_other_pairs_Å": {"Ga–Al": 2.88, "Rb–Ga": 3.97, "Rb–Al": 3.97}, "lowest_mixture_of_other_formulas": [{"formula": "RbAlS2", "space_group": "C2/c", "share_of_atoms": 0.5, "formation_energy_eV_per_atom": -1.541, "structure_is_from": "Alexandria"}, {"formula": "RbGaS2", "space_group": "C2/c", "share_of_atoms": 0.5, "formation_energy_eV_per_atom": -1.26, "structure_is_from": "the Materials Project"}], "energy_above_that_mixture_meV_per_atom": 47}, "structure": {"origin_choice": 2, "cell": {"a": 5.761, "b": 13.247, "c": 23.266}, "sites": [["Rb", "16g", 0.125, 0.125, 0.4461], ["Ga", "8a", 0.125, 0.125, 0.125], ["Al", "8b", 0.125, 0.125, 0.625], ["S", "32h", 0.1206, 0.2804, 0.9275]], "relaxed_in": "r²SCAN+rVV10", "before_relaxation": {"source": "a calculated one from the Alexandria database", "space_group": "Fddd", "origin_choice": 2, "cell": {"a": 5.844, "b": 13.844, "c": 23.844}, "sites": [["Rb", "16g", 0.125, 0.125, 0.4459], ["Ga", "8a", 0.125, 0.125, 0.125], ["Al", "8b", 0.125, 0.125, 0.625], ["S", "32h", 0.1197, 0.2832, 0.9261]]}}, "notes_on_the_results": {"notes": ["Through its 4 S, Ga shares edges with 2 Al. Through its 4 S, Al shares edges with 2 Ga. That count leaves out Rb.", "The formation energy is relative to bcc Rb, α-Ga, fcc Al and orthorhombic S₈.", "No moments survive from a start with parallel spins.", "The band gap is direct, at Γ."], "on_the_method": {"known_error": "On compounds with a large volume per atom in our tests, it missed measured formation enthalpies by 0.06 eV per atom and volumes by 1.7% on average. Its competing phases and elements may have used any of our builds. Put on one zero, their energies agreed within 0.13 meV per atom in nine of ten, but about one magnetic run in fifty ended in another state."}}, "run_times": {"relaxation_and_ground_state": ["The learned potential PET-MAD, first guess at the structure, which DFT may not use (16 atoms): 11 s on 4 vCPUs (Intel Xeon).", "r²SCAN+rVV10 single point (16 atoms, 20 k-points, spin-polarised): 29 s on 4 vCPUs (Intel Xeon).", "r²SCAN+rVV10 single point (16 atoms, 120 k-points): 8 s on 16 vCPUs (Intel Xeon).", "r²SCAN+rVV10 relaxation (16 atoms, 20 k-points, 6 steps): 17 s on 16 vCPUs (Intel Xeon).", "r²SCAN+rVV10 single point with band energies (16 atoms, 20 k-points, bands at 42 k-points): 10 s on 16 vCPUs (AMD EPYC).", "r²SCAN+rVV10 single point with band energies (16 atoms, 20 k-points, bands at 9 k-points): 19 s on 4 vCPUs (Intel Xeon).", "Together these used 13 vCPU-minutes."]}}